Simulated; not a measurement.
{"formula": "Y3Ag8", "space_group": "C2/m", "property": "plasma frequency and Fermi velocity", "method": {"name": "r²SCAN", "program": "The DFT code and BoltzTraP2 26.3.1", "known_error": "In our tests on 28 metals, its plasma frequencies missed the measured ones by 13% in the median and were mostly too high, most of all in the magnets Fe and FeSn, at 1.7 and 2.6 times the measured."}, "notes": ["BoltzTraP2 interpolated the bands from 707 irreducible k-points. The sums over the Fermi surface are at 300 K, without spin–orbit coupling. The plasma frequency is Drude's, unscreened. All electrons are taken to have one mean free path λ, which isn't calculated. Correlations that make electrons heavier are left out."], "values": {"plasma_frequency_eV": 3.82, "rms_fermi_velocity_1e5_m_per_s": 4.63, "resistivity_times_mean_free_path_1e-16_ohm_m2": 17.6, "lowest_plasma_frequency_eV": 2.95, "highest_plasma_frequency_eV": 4.28, "resistivity_times_mean_free_path_along_best_axis_1e-16_ohm_m2": 14.5, "resistivity_times_mean_free_path_along_worst_axis_1e-16_ohm_m2": 27.0}, "structure": {"cell": {"a": 9.58, "b": 4.214, "c": 11.544, "beta": 105.47}, "sites": [["Y", "2a", 0, 0, 0], ["Y", "4i", 0.1097, 0, 0.6457], ["Ag", "4i", 0.1617, 0, 0.2698], ["Ag", "4i", 0.273, 0, 0.9079], ["Ag", "4i", 0.3672, 0, 0.5424], ["Ag", "4i", 0.4459, 0, 0.1762]], "relaxed_in": "r²SCAN", "starting_structure": "a calculated one from the Alexandria database"}, "ground_state": {"method": "r²SCAN", "program": "dft", "energy_above_hull_meV_per_atom": 62, "magnetic_order": "none"}, "notes_on_the_results": {"notes": ["The plasma frequency is 4.28 eV along b, 4.08 at 3° from c and 2.95 at 3° from the normal to the bc plane, with a root mean square of 3.82. On their own k-mesh, these sums have 0.53 states per eV and atom at the Fermi level.", "The resistivity times λ is 14.5 × 10⁻¹⁶ Ω m² along b, 15.5 at 5° from c and 27.0 at 5° from the normal to the bc plane, with a harmonic mean of 17.6."]}, "run_times": {"this_property": ["r²SCAN single point with band energies, 5 runs (11 atoms, 200 k-points): from 9 s (bands at 111 k-points) to 48 s (bands at 320 k-points) on 16 vCPUs, summing to 2.1 min.", "BoltzTraP2, band interpolation and Boltzmann transport, 3 runs (11 atoms, 7 bands): from 6 s (111 irreducible k-points) to 10 s (707 irreducible k-points) on 4 vCPUs (Intel Xeon), summing to 23 s.", "Together these used 36 vCPU-minutes."]}}